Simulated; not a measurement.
{"formula": "Sn5AsP4", "space_group": "Immm", "property": "relaxed structure and formation energy", "method": {"name": "r²SCAN", "program": "dft", "known_error": "On compounds other than oxides and halides in our tests, it missed measured formation enthalpies by 0.06 eV per atom and volumes by 1.6% on average. Its competing phases and elements may have used any of our builds. Put on one zero, their energies agreed within 0.13 meV per atom in nine of ten, but about one magnetic run in fifty ended in another state."}, "notes": ["A learned potential took the relaxation's first steps, and DFT finished it. No distortion of lower symmetry was looked for, except any that an order of spins or orbitals brings, so the crystal may be unstable against one.", "The values with spin–orbit coupling rest on a further run, with no atom moved. All the others leave it out.", "The hull is built from a list of measured and predicted phases of these elements, in the same method. Most of those were relaxed by a learned potential and then loosely by DFT, which in a few left the potential's cell as it was.", "The states at the Fermi level are averaged over about 0.1 eV.", "A label such as Sn1 counts that element's sites, in the structure's order.", "Our list of phases has no other structure of this formula, so none was compared.", "r²SCAN puts grey tin, the reference for Sn, about 0.1 eV per atom too far below white tin, the metal (against the real difference in Mehl et al., arXiv:2010.07168). So a metal's formation energy can be about 0.1 eV too high for each Sn atom, as our fit to measured intermetallics also finds, with a wide scatter. That changes its energy above the hull only where elemental Sn is a competing phase."], "values": {"formation_energy_eV_per_atom": -0.006, "energy_above_hull_meV_per_atom": 52, "cohesive_energy_eV_per_atom": 3.28, "band_gap_eV": 0.0, "states_at_fermi_level_per_eV_per_atom": 0.3, "unenhanced_sommerfeld_coefficient_mJ_per_K2_per_mol_of_atoms": 0.72, "density_g_per_cm3": 6.02, "volume_Å3_per_atom": 21.87, "magnetic_order": "none", "formation_energy_with_spin_orbit_eV_per_atom": 0.001, "band_gap_with_spin_orbit_eV": 0.0, "states_at_fermi_level_with_spin_orbit_per_eV_per_atom": 0.31, "dimensions_of_bonding": 3, "is_polar": false, "nearest_neighbours_Å": {"Sn–P": 2.76, "Sn–As": 2.79}, "neighbours": {"Sn1": "2 As at 2.79 Å and 4 P at 2.81 Å [SnAs₂P₄ octahedron]", "Sn2": "6 P (2 at 2.77, 2 at 2.79 and 2 at 2.80 Å) [SnP₆ octahedron]", "Sn3": "4 P (2 at 2.76 and 2 at 2.79 Å) and 2 As at 2.86 Å [SnP₄As₂ octahedron]", "As": "6 Sn (2 at 2.79 and 4 at 2.86 Å)", "P1": "6 Sn (2 at 2.77, 2 at 2.79 and 2 at 2.81 Å)", "P2": "6 Sn (2 at 2.76, 2 at 2.79 and 2 at 2.80 Å)"}, "shortest_distances_of_other_pairs_Å": {"Sn–Sn": 3.9}, "lowest_mixture_of_other_formulas": [{"formula": "SnP", "space_group": "P-3", "share_of_atoms": 0.8, "formation_energy_eV_per_atom": -0.053, "structure_is_from": "our own calculations"}, {"formula": "SnAs", "space_group": "C2/m", "share_of_atoms": 0.2, "formation_energy_eV_per_atom": -0.077, "structure_is_by_analogy": true}], "energy_above_that_mixture_meV_per_atom": 52}, "structure": {"cell": {"a": 3.951, "b": 5.581, "c": 19.83}, "sites": [["Sn", "2a", 0, 0, 0], ["Sn", "4i", 0, 0, 0.1988], ["Sn", "4i", 0, 0, 0.3958], ["As", "2d", 0.5, 0, 0.5], ["P", "4j", 0.5, 0, 0.1006], ["P", "4j", 0.5, 0, 0.2987]], "relaxed_in": "r²SCAN", "before_relaxation": {"source": "a calculated one from the Alexandria database", "space_group": "Immm", "cell": {"a": 3.981, "b": 5.612, "c": 19.938}, "sites": [["Sn", "2a", 0, 0, 0], ["Sn", "4i", 0, 0, 0.1988], ["Sn", "4i", 0, 0, 0.3953], ["As", "2d", 0.5, 0, 0.5], ["P", "4j", 0.5, 0, 0.1005], ["P", "4j", 0.5, 0, 0.2984]]}}, "notes_on_the_results": {"notes": ["Through their 2 As and 4 P, Sn1 and Sn3 each share edges with 12 Sn, and corners with 6 Sn (Sn–As/P–Sn 177 to 180°). Through its 6 P, Sn2 shares edges with 12 Sn, and corners with 6 Sn (Sn–P–Sn 178 to 179°).", "The formation energy is relative to grey Sn, black As (not its usual form) and black P (measured enthalpies usually start from red P or else from white P, which lies higher).", "No moments survive from a start with parallel spins."]}, "run_times": {"relaxation_and_ground_state": ["The learned potential PET-MAD, first guess at the structure, which DFT may not use (10 atoms): 12 s on 4 vCPUs (AMD EPYC).", "r²SCAN single point, 4 runs (10 atoms): from 10 s (40 k-points, spin-polarised) to 18 s (392 k-points) on 4 vCPUs (AMD EPYC), summing to 55 s.", "r²SCAN relaxation, 2 runs (10 atoms): 11 s (240 k-points, 5 steps) and 14 s (392 k-points, 4 steps) on 16 vCPUs (AMD EPYC).", "r²SCAN single point with band energies (10 atoms, 240 k-points, bands at 176 k-points): 11 s on 16 vCPUs (AMD EPYC).", "r²SCAN single point with density of states (10 atoms, 144 k-points, 1,152-point k-mesh for the density of states): 15 s on 16 vCPUs (AMD EPYC).", "r²SCAN+SOC single point with density of states (10 atoms, 144 k-points, 1,152-point k-mesh for the density of states): 33 s on 16 vCPUs (AMD EPYC).", "Together these used 27 vCPU-minutes."]}}